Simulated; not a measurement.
{"formula": "Au3P", "space_group": "Pmmn", "property": "electric field gradients and quadrupole couplings", "method": {"name": "r²SCAN", "program": "dft", "known_error": "These runs use's own PAW data, which differ from the ground state's."}, "notes": ["The gradients are for atoms at rest. Vzz is the tensor's principal value of largest size. A coupling is the size of eQVzz/h, for the isotope's tabulated quadrupole moment Q (Stone, IAEA, INDC(NDS)-0833, 2021). A site's number counts its element's sites in the structure's order.", "Spin–orbit coupling is left out, which can move the gradients at and beside Au. In our tests it moved some heavy elements' by next to nothing, and Bi's in Bi₂Se₃ by over half."], "caution": "Some of these results are doubtful; see the notes after them.", "values": {"sites": {"Au1": {"Vzz_1e21_V_per_m2": -4.91, "asymmetry": 0.93, "Vzz_axis": "along a", "isotope": "197Au", "quadrupole_coupling_size_MHz": 65.0, "highest_NQR_line_MHz": 36.9}, "Au2": {"Vzz_1e21_V_per_m2": 14.7, "asymmetry": 0.03, "Vzz_axis": "at 82° to its shortest bond (to P)", "isotope": "197Au", "quadrupole_coupling_size_MHz": 194, "highest_NQR_line_MHz": 97.1}, "P": {"Vzz_1e21_V_per_m2": 3.84, "asymmetry": 0.84}}}, "structure": {"origin_choice": 2, "cell": {"a": 2.992, "b": 8.14, "c": 6.061}, "sites": [["Au", "2a", 0.25, 0.25, 0.2419], ["Au", "4e", 0.25, 0.061, 0.6762], ["P", "2b", 0.25, 0.75, 0.1053]], "relaxed_in": "r²SCAN", "starting_structure": "a guess, made by putting other elements into a known structure and scaling its cell"}, "ground_state": {"method": "r²SCAN", "program": "dft", "energy_above_hull_meV_per_atom": 264, "magnetic_order": "none"}, "notes_on_the_results": {"notes": ["By Löwdin's projections in the DFT code, Au1's d orbitals hold 9.72 electrons, and dxy + dx²−y² − (dxz + dyz)/2 − dz² is +0.02, with z along the axis of Vzz; Au2's d orbitals hold 9.67 electrons, and dxy + dx²−y² − (dxz + dyz)/2 − dz² is −0.12, with z along the axis of Vzz. These counts move charge from anions to cations, so they compare only between sites with like neighbours, and to about 0.03 electron. A positive imbalance makes Vzz more positive, but uneven p orbitals, which aren't counted, often outweigh it.", "The gradient at Au1 and Au2 is less sure than the known error says. Those of linear gold(I) were 11 to 38% too small, and those of square-planar gold(III) up to 1.9 mm/s off, most of all where the measured one is near zero.", "At P, a coarser mesh of k-points may change the gradient by up to a quarter, or by 0.04 × 10²¹ V/m² where it is small.", "Where the asymmetry is near 1, Vzz's sign and axis say little.", "The remaining notes are on the crystal's structure and ground state.", "The crystal's relaxation moved far from the starting structure.", "Started from a learned potential's guess instead, DFT relaxes the crystal into another form, with space group Pmmn and 20.15 Å³ per atom, which is 4 meV per atom lower."]}, "run_times": {"this_property": ["r²SCAN single point with electric field gradients (8 atoms, 2,660 k-points): 95 s on 4 vCPUs (Intel Xeon).", "r²SCAN single point with electric field gradients on a coarser k-mesh as a check (8 atoms, 1,248 k-points): 32 s on 4 vCPUs (Intel Xeon).", "r²SCAN single point (8 atoms, 576 k-points): 28 s on 4 vCPUs (AMD EPYC).", "Together these used 10 vCPU-minutes."]}}